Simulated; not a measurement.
{"series": "Trapped holes in amorphous In–Ga–Zn oxide (In:Ga:Zn = 1:1:4)", "what_changes": "the site", "about": "These values are gathered from the members' own records, and the series may have further members that aren't given here. A pair of members is compared in the methods that have both. The methods disagree on it if two put it in opposite orders, each by more than any stated margin, and it's otherwise too close to tell if one is within that margin. Signs are counted likewise. A percentage is null where the mean size is within the margin. Agreement between methods doesn't show that they're right.", "quantities": [{"quantity": "the level (+2/0) from the conduction edge, in eV", "methods_and_checks": ["Plane-wave PAW DFT in our DFT code, in periodic amorphous cells of about 72 metal atoms that a learned potential quenched and r²SCAN relaxed. r²SCAN found the structures, and the hybrids are single points there. DD-PBE0 has 1/ε∞ of exact exchange, and HISS is a double range-separated hybrid. Each site is an O that was chosen for having the largest share of its cell's highest filled level in r²SCAN. \"HSE06, relaxed\" is no single point, but has each structure converged again in HSE06. At each charge DFT relaxed starting structures about the site. Where a first round of those gave a form of the wanted sort, with an even number of electrons, a learned potential proposed more. The lowest form of that sort was taken, which needn't be the lowest in the cell. Where hops were searched, it then settled, step by step, into any lower minimum that it reaches with its charge kept, either over less than 0.2 eV or, if that minimum is no hop away, by a way no higher than its lowest hop. The film wasn't annealed about it. No atom comes or goes, and charge 0 is the perfect film. At +2 two O are bonded, as a peroxide. The first starts lay within about 3.5 Å of the chosen O, and were followed wherever they relaxed to. At +1 one hole is trapped, within 4.2 Å of the chosen O, and may lie on other atoms. A single hole counts as trapped if two atoms have at least 0.45 of its spin in r²SCAN, by Hirshfeld's moments. r²SCAN tends to spread a hole, and to distort the film too little about it. It may find none where a hybrid would, and the hybrids' single points may bind one too weakly. That, or a missed form, would make the correlation energy U too low. So a hole was also relaxed in HSE06 directly, with the metals pushed back from one O near the defect, and the spin set there. It began from r²SCAN's lowest minimum, or from the form with no hole, and r²SCAN's starts may include its result. In \"HSE06, relaxed\", levels and comparisons between sites take the lower of the two forms, unless that hole went over 4.2 Å away. Where it's over 0.1 eV the lower, those comparisons leave out the other methods' values that involve this charge, as a film's means always do. They leave out those values in every method where HSE06's hole didn't stay at the defect, and r²SCAN's lies over 0.2 eV above one that spread or went elsewhere. A formation energy has the Fermi level at the same method's conduction edge and has Kumagai and Oba's correction for a charge's images. A level (q/q′) is the Fermi level at which those charges' lowest forms tie. Unless they say otherwise, levels are counted from the same method's conduction edge in the perfect cell, with its atoms at rest, so a positive one is in the band. The valence edge is that cell's highest filled level, and a level under it means that the holes would rather be in the band. Two charges' forms may lie at different places, and what is calculated from both then includes the energy of that move. A site that has no such form, as one that traps nothing, has no value. At 30 sites of ten such defects in three compositions, r²SCAN's search was repeated with up to twice the starts and other random shakes. Of their 55 forms, 51 kept their energy within 0.05 eV. The other four differed by 0.3 to 0.5 eV (20 to 35% of r²SCAN's mean gap), two each way, so a search can miss a lower form. In cells four times as large, relaxed again in r²SCAN at the lower cutoff and with no new search, 55 formation energies moved by 0.13 eV, and 39 levels by 0.12 (root mean squares; both about 9% of that gap). Those of charged added O, of two holes and of two trapped electrons moved by up to 0.5. One lone hole spread further there. At the same structures, 16 r²SCAN levels differed in VASP by 0.04 eV, and 47 formation energies by 0.08 (root mean squares; 3 and 6% of that gap). From each method's conduction edge, 27 two-electron levels of added O, and of N, F or Cl in an O's place, lay on average 0.60 eV higher in r²SCAN than in the RPA with G₀W₀'s edge, and 0.42 higher in HSE06 (20 and 14% of G₀W₀'s gap). DD-PBE0's and HISS's differed from the RPA's by 2 and 4% of it (root mean squares). No energy or level of this defect in an amorphous film was compared with a measurement, so those and their trends with composition are unchecked. We found no sound measured energy of a peroxide of In, Ga or Zn. In crystals, the enthalpies of making Li₂O₂, SrO₂ and BaO₂ from their metals' oxides and O₂ were compared with measured ones, at 298 K and with r²SCAN's harmonic modes. HSE06's were too high by 0.29 eV for each added O (a root mean square; 49% of their size), which misses our bar of 0.2 eV, DD-PBE0's by 49%, HISS's by 41% and r²SCAN's by 27%. HSE06's changes between metals were off by 17% of the measured changes, within our bar of 50%. In crystalline β-Ga₂O₃ a spin resonance is put down to a hole that traps itself on one O, though that is disputed. r²SCAN's search found none there, which is a miss. HSE06's direct relaxation was added after that, and so doesn't count, but traps one, with its level 0.14 eV (3% of the gap) over the valence edge. HSE06's gap of amorphous InGaZnO₄ is 21% under measured ones, and DD-PBE0's and HISS's are 8 to 9% over."], "members": [{"member": "cell 1, site 96", "r²SCAN": -1.84, "HSE06": -2.03, "DD-PBE0": -2.43, "HSE06, relaxed": -2.04}, {"member": "cell 2, site 121", "r²SCAN": -1.21, "HSE06": -1.35, "DD-PBE0": -1.73, "HSE06, relaxed": -1.36}, {"member": "cell 3, site 111", "r²SCAN": -1.42, "HSE06": -1.61, "DD-PBE0": -2.01, "HSE06, relaxed": -1.63}, {"member": "cell 4, site 81", "r²SCAN": -1.53, "HSE06": -1.77, "DD-PBE0": -2.18, "HSE06, relaxed": -1.78}, {"member": "cell 5, site 122", "note": "Its defect led to a lower form of the cell.", "r²SCAN": -1.42, "HSE06": -1.61, "DD-PBE0": -2.0, "HSE06, relaxed": -1.63}, {"member": "cell 6, site 88", "note": "Its defect led to a lower form of the cell.", "r²SCAN": -1.61, "HSE06": -1.83, "DD-PBE0": -2.23, "HSE06, relaxed": -1.82}], "agreement": {"margin": 0.05, "all methods": {"on_each_member's_sign": {"agree": 6, "disagree": 0}, "on_each_pair's_order": {"agree": 13, "disagree": 0, "too_close_to_tell": 2}}, "HSE06 against r²SCAN": {"on_each_member's_sign": {"agree": 6, "disagree": 0}, "on_each_pair's_order": {"agree": 14, "disagree": 0, "too_close_to_tell": 1}, "mean_difference": -0.195, "mean_absolute_difference_as_percent_of_the_mean_size": 13.0, "mean_absolute_difference_in_changes_between_members_as_percent_of_their_mean_size": 15.4}, "DD-PBE0 against r²SCAN": {"on_each_member's_sign": {"agree": 6, "disagree": 0}, "on_each_pair's_order": {"agree": 13, "disagree": 0, "too_close_to_tell": 2}, "mean_difference": -0.592, "mean_absolute_difference_as_percent_of_the_mean_size": 39.3, "mean_absolute_difference_in_changes_between_members_as_percent_of_their_mean_size": 20.1}, "HSE06, relaxed against r²SCAN": {"on_each_member's_sign": {"agree": 6, "disagree": 0}, "on_each_pair's_order": {"agree": 13, "disagree": 0, "too_close_to_tell": 2}, "mean_difference": -0.205, "mean_absolute_difference_as_percent_of_the_mean_size": 13.6, "mean_absolute_difference_in_changes_between_members_as_percent_of_their_mean_size": 13.8}}}, {"quantity": "the level (+2/+1) from the conduction edge, in eV", "methods_and_checks": ["Plane-wave PAW DFT in our DFT code, in periodic amorphous cells of about 72 metal atoms that a learned potential quenched and r²SCAN relaxed. r²SCAN found the structures, and the hybrids are single points there. DD-PBE0 has 1/ε∞ of exact exchange, and HISS is a double range-separated hybrid. Each site is an O that was chosen for having the largest share of its cell's highest filled level in r²SCAN. \"HSE06, relaxed\" is no single point, but has each structure converged again in HSE06. At each charge DFT relaxed starting structures about the site. Where a first round of those gave a form of the wanted sort, with an even number of electrons, a learned potential proposed more. The lowest form of that sort was taken, which needn't be the lowest in the cell. Where hops were searched, it then settled, step by step, into any lower minimum that it reaches with its charge kept, either over less than 0.2 eV or, if that minimum is no hop away, by a way no higher than its lowest hop. The film wasn't annealed about it. No atom comes or goes, and charge 0 is the perfect film. At +2 two O are bonded, as a peroxide. The first starts lay within about 3.5 Å of the chosen O, and were followed wherever they relaxed to. At +1 one hole is trapped, within 4.2 Å of the chosen O, and may lie on other atoms. A single hole counts as trapped if two atoms have at least 0.45 of its spin in r²SCAN, by Hirshfeld's moments. r²SCAN tends to spread a hole, and to distort the film too little about it. It may find none where a hybrid would, and the hybrids' single points may bind one too weakly. That, or a missed form, would make the correlation energy U too low. So a hole was also relaxed in HSE06 directly, with the metals pushed back from one O near the defect, and the spin set there. It began from r²SCAN's lowest minimum, or from the form with no hole, and r²SCAN's starts may include its result. In \"HSE06, relaxed\", levels and comparisons between sites take the lower of the two forms, unless that hole went over 4.2 Å away. Where it's over 0.1 eV the lower, those comparisons leave out the other methods' values that involve this charge, as a film's means always do. They leave out those values in every method where HSE06's hole didn't stay at the defect, and r²SCAN's lies over 0.2 eV above one that spread or went elsewhere. A formation energy has the Fermi level at the same method's conduction edge and has Kumagai and Oba's correction for a charge's images. A level (q/q′) is the Fermi level at which those charges' lowest forms tie. Unless they say otherwise, levels are counted from the same method's conduction edge in the perfect cell, with its atoms at rest, so a positive one is in the band. The valence edge is that cell's highest filled level, and a level under it means that the holes would rather be in the band. Two charges' forms may lie at different places, and what is calculated from both then includes the energy of that move. A site that has no such form, as one that traps nothing, has no value. At 30 sites of ten such defects in three compositions, r²SCAN's search was repeated with up to twice the starts and other random shakes. Of their 55 forms, 51 kept their energy within 0.05 eV. The other four differed by 0.3 to 0.5 eV (20 to 35% of r²SCAN's mean gap), two each way, so a search can miss a lower form. In cells four times as large, relaxed again in r²SCAN at the lower cutoff and with no new search, 55 formation energies moved by 0.13 eV, and 39 levels by 0.12 (root mean squares; both about 9% of that gap). Those of charged added O, of two holes and of two trapped electrons moved by up to 0.5. One lone hole spread further there. At the same structures, 16 r²SCAN levels differed in VASP by 0.04 eV, and 47 formation energies by 0.08 (root mean squares; 3 and 6% of that gap). From each method's conduction edge, 27 two-electron levels of added O, and of N, F or Cl in an O's place, lay on average 0.60 eV higher in r²SCAN than in the RPA with G₀W₀'s edge, and 0.42 higher in HSE06 (20 and 14% of G₀W₀'s gap). DD-PBE0's and HISS's differed from the RPA's by 2 and 4% of it (root mean squares). No energy or level of this defect in an amorphous film was compared with a measurement, so those and their trends with composition are unchecked. We found no sound measured energy of a peroxide of In, Ga or Zn. In crystals, the enthalpies of making Li₂O₂, SrO₂ and BaO₂ from their metals' oxides and O₂ were compared with measured ones, at 298 K and with r²SCAN's harmonic modes. HSE06's were too high by 0.29 eV for each added O (a root mean square; 49% of their size), which misses our bar of 0.2 eV, DD-PBE0's by 49%, HISS's by 41% and r²SCAN's by 27%. HSE06's changes between metals were off by 17% of the measured changes, within our bar of 50%. In crystalline β-Ga₂O₃ a spin resonance is put down to a hole that traps itself on one O, though that is disputed. r²SCAN's search found none there, which is a miss. HSE06's direct relaxation was added after that, and so doesn't count, but traps one, with its level 0.14 eV (3% of the gap) over the valence edge. HSE06's gap of amorphous InGaZnO₄ is 21% under measured ones, and DD-PBE0's and HISS's are 8 to 9% over."], "members": [{"member": "cell 1, site 96", "note": "Its charges' forms lie 4.9 Å apart.", "HSE06, relaxed": -1.88}, {"member": "cell 2, site 121", "r²SCAN": -0.98, "HSE06": -0.68, "DD-PBE0": -1.03, "HSE06, relaxed": -0.82}, {"member": "cell 3, site 111", "HSE06, relaxed": -1.23}, {"member": "cell 4, site 81", "HSE06": -1.37, "DD-PBE0": -1.77, "HSE06, relaxed": -1.45}, {"member": "cell 5, site 122", "note": "Its defect led to a lower form of the cell. Its charges' forms lie 2.6 Å apart.", "HSE06, relaxed": -1.32}, {"member": "cell 6, site 88", "note": "Its defect led to a lower form of the cell. Its charges' forms lie 6.9 Å apart.", "HSE06, relaxed": -1.75}]}, {"quantity": "the level (+1/0) from the conduction edge, in eV", "methods_and_checks": ["Plane-wave PAW DFT in our DFT code, in periodic amorphous cells of about 72 metal atoms that a learned potential quenched and r²SCAN relaxed. r²SCAN found the structures, and the hybrids are single points there. DD-PBE0 has 1/ε∞ of exact exchange, and HISS is a double range-separated hybrid. Each site is an O that was chosen for having the largest share of its cell's highest filled level in r²SCAN. \"HSE06, relaxed\" is no single point, but has each structure converged again in HSE06. At each charge DFT relaxed starting structures about the site. Where a first round of those gave a form of the wanted sort, with an even number of electrons, a learned potential proposed more. The lowest form of that sort was taken, which needn't be the lowest in the cell. Where hops were searched, it then settled, step by step, into any lower minimum that it reaches with its charge kept, either over less than 0.2 eV or, if that minimum is no hop away, by a way no higher than its lowest hop. The film wasn't annealed about it. No atom comes or goes, and charge 0 is the perfect film. At +2 two O are bonded, as a peroxide. The first starts lay within about 3.5 Å of the chosen O, and were followed wherever they relaxed to. At +1 one hole is trapped, within 4.2 Å of the chosen O, and may lie on other atoms. A single hole counts as trapped if two atoms have at least 0.45 of its spin in r²SCAN, by Hirshfeld's moments. r²SCAN tends to spread a hole, and to distort the film too little about it. It may find none where a hybrid would, and the hybrids' single points may bind one too weakly. That, or a missed form, would make the correlation energy U too low. So a hole was also relaxed in HSE06 directly, with the metals pushed back from one O near the defect, and the spin set there. It began from r²SCAN's lowest minimum, or from the form with no hole, and r²SCAN's starts may include its result. In \"HSE06, relaxed\", levels and comparisons between sites take the lower of the two forms, unless that hole went over 4.2 Å away. Where it's over 0.1 eV the lower, those comparisons leave out the other methods' values that involve this charge, as a film's means always do. They leave out those values in every method where HSE06's hole didn't stay at the defect, and r²SCAN's lies over 0.2 eV above one that spread or went elsewhere. A formation energy has the Fermi level at the same method's conduction edge and has Kumagai and Oba's correction for a charge's images. A level (q/q′) is the Fermi level at which those charges' lowest forms tie. Unless they say otherwise, levels are counted from the same method's conduction edge in the perfect cell, with its atoms at rest, so a positive one is in the band. The valence edge is that cell's highest filled level, and a level under it means that the holes would rather be in the band. Two charges' forms may lie at different places, and what is calculated from both then includes the energy of that move. A site that has no such form, as one that traps nothing, has no value. At 30 sites of ten such defects in three compositions, r²SCAN's search was repeated with up to twice the starts and other random shakes. Of their 55 forms, 51 kept their energy within 0.05 eV. The other four differed by 0.3 to 0.5 eV (20 to 35% of r²SCAN's mean gap), two each way, so a search can miss a lower form. In cells four times as large, relaxed again in r²SCAN at the lower cutoff and with no new search, 55 formation energies moved by 0.13 eV, and 39 levels by 0.12 (root mean squares; both about 9% of that gap). Those of charged added O, of two holes and of two trapped electrons moved by up to 0.5. One lone hole spread further there. At the same structures, 16 r²SCAN levels differed in VASP by 0.04 eV, and 47 formation energies by 0.08 (root mean squares; 3 and 6% of that gap). From each method's conduction edge, 27 two-electron levels of added O, and of N, F or Cl in an O's place, lay on average 0.60 eV higher in r²SCAN than in the RPA with G₀W₀'s edge, and 0.42 higher in HSE06 (20 and 14% of G₀W₀'s gap). DD-PBE0's and HISS's differed from the RPA's by 2 and 4% of it (root mean squares). No energy or level of this defect in an amorphous film was compared with a measurement, so those and their trends with composition are unchecked. We found no sound measured energy of a peroxide of In, Ga or Zn. In crystals, the enthalpies of making Li₂O₂, SrO₂ and BaO₂ from their metals' oxides and O₂ were compared with measured ones, at 298 K and with r²SCAN's harmonic modes. HSE06's were too high by 0.29 eV for each added O (a root mean square; 49% of their size), which misses our bar of 0.2 eV, DD-PBE0's by 49%, HISS's by 41% and r²SCAN's by 27%. HSE06's changes between metals were off by 17% of the measured changes, within our bar of 50%. In crystalline β-Ga₂O₃ a spin resonance is put down to a hole that traps itself on one O, though that is disputed. r²SCAN's search found none there, which is a miss. HSE06's direct relaxation was added after that, and so doesn't count, but traps one, with its level 0.14 eV (3% of the gap) over the valence edge. HSE06's gap of amorphous InGaZnO₄ is 21% under measured ones, and DD-PBE0's and HISS's are 8 to 9% over."], "members": [{"member": "cell 1, site 96", "HSE06, relaxed": -2.21}, {"member": "cell 2, site 121", "r²SCAN": -1.44, "HSE06": -2.02, "DD-PBE0": -2.43, "HSE06, relaxed": -1.91}, {"member": "cell 3, site 111", "HSE06, relaxed": -2.04}, {"member": "cell 4, site 81", "r²SCAN": -1.67, "HSE06": -2.17, "DD-PBE0": -2.58, "HSE06, relaxed": -2.11}, {"member": "cell 5, site 122", "note": "Its defect led to a lower form of the cell.", "HSE06, relaxed": -1.94}, {"member": "cell 6, site 88", "note": "Its defect led to a lower form of the cell.", "HSE06, relaxed": -1.9}], "agreement": {"margin": 0.05, "all methods": {"on_each_member's_sign": {"agree": 2, "disagree": 0}, "on_each_pair's_order": {"agree": 1, "disagree": 0}}, "r²SCAN against HSE06, relaxed": {"on_each_member's_sign": {"agree": 2, "disagree": 0}, "on_each_pair's_order": {"agree": 1, "disagree": 0}, "mean_difference": 0.455, "mean_absolute_difference_as_percent_of_the_mean_size": 22.6, "mean_absolute_difference_in_changes_between_members_as_percent_of_their_mean_size": 15.0}, "HSE06 against HSE06, relaxed": {"on_each_member's_sign": {"agree": 2, "disagree": 0}, "on_each_pair's_order": {"agree": 1, "disagree": 0}, "mean_difference": -0.085, "mean_absolute_difference_as_percent_of_the_mean_size": 4.2, "mean_absolute_difference_in_changes_between_members_as_percent_of_their_mean_size": 25.0}, "DD-PBE0 against HSE06, relaxed": {"on_each_member's_sign": {"agree": 2, "disagree": 0}, "on_each_pair's_order": {"agree": 1, "disagree": 0}, "mean_difference": -0.495, "mean_absolute_difference_as_percent_of_the_mean_size": 24.6, "mean_absolute_difference_in_changes_between_members_as_percent_of_their_mean_size": 25.0}}}, {"quantity": "the level (+2/0) over the valence edge, in eV", "methods_and_checks": ["Plane-wave PAW DFT in our DFT code, in periodic amorphous cells of about 72 metal atoms that a learned potential quenched and r²SCAN relaxed. r²SCAN found the structures, and the hybrids are single points there. DD-PBE0 has 1/ε∞ of exact exchange, and HISS is a double range-separated hybrid. Each site is an O that was chosen for having the largest share of its cell's highest filled level in r²SCAN. \"HSE06, relaxed\" is no single point, but has each structure converged again in HSE06. At each charge DFT relaxed starting structures about the site. Where a first round of those gave a form of the wanted sort, with an even number of electrons, a learned potential proposed more. The lowest form of that sort was taken, which needn't be the lowest in the cell. Where hops were searched, it then settled, step by step, into any lower minimum that it reaches with its charge kept, either over less than 0.2 eV or, if that minimum is no hop away, by a way no higher than its lowest hop. The film wasn't annealed about it. No atom comes or goes, and charge 0 is the perfect film. At +2 two O are bonded, as a peroxide. The first starts lay within about 3.5 Å of the chosen O, and were followed wherever they relaxed to. At +1 one hole is trapped, within 4.2 Å of the chosen O, and may lie on other atoms. A single hole counts as trapped if two atoms have at least 0.45 of its spin in r²SCAN, by Hirshfeld's moments. r²SCAN tends to spread a hole, and to distort the film too little about it. It may find none where a hybrid would, and the hybrids' single points may bind one too weakly. That, or a missed form, would make the correlation energy U too low. So a hole was also relaxed in HSE06 directly, with the metals pushed back from one O near the defect, and the spin set there. It began from r²SCAN's lowest minimum, or from the form with no hole, and r²SCAN's starts may include its result. In \"HSE06, relaxed\", levels and comparisons between sites take the lower of the two forms, unless that hole went over 4.2 Å away. Where it's over 0.1 eV the lower, those comparisons leave out the other methods' values that involve this charge, as a film's means always do. They leave out those values in every method where HSE06's hole didn't stay at the defect, and r²SCAN's lies over 0.2 eV above one that spread or went elsewhere. A formation energy has the Fermi level at the same method's conduction edge and has Kumagai and Oba's correction for a charge's images. A level (q/q′) is the Fermi level at which those charges' lowest forms tie. Unless they say otherwise, levels are counted from the same method's conduction edge in the perfect cell, with its atoms at rest, so a positive one is in the band. The valence edge is that cell's highest filled level, and a level under it means that the holes would rather be in the band. Two charges' forms may lie at different places, and what is calculated from both then includes the energy of that move. A site that has no such form, as one that traps nothing, has no value. At 30 sites of ten such defects in three compositions, r²SCAN's search was repeated with up to twice the starts and other random shakes. Of their 55 forms, 51 kept their energy within 0.05 eV. The other four differed by 0.3 to 0.5 eV (20 to 35% of r²SCAN's mean gap), two each way, so a search can miss a lower form. In cells four times as large, relaxed again in r²SCAN at the lower cutoff and with no new search, 55 formation energies moved by 0.13 eV, and 39 levels by 0.12 (root mean squares; both about 9% of that gap). Those of charged added O, of two holes and of two trapped electrons moved by up to 0.5. One lone hole spread further there. At the same structures, 16 r²SCAN levels differed in VASP by 0.04 eV, and 47 formation energies by 0.08 (root mean squares; 3 and 6% of that gap). From each method's conduction edge, 27 two-electron levels of added O, and of N, F or Cl in an O's place, lay on average 0.60 eV higher in r²SCAN than in the RPA with G₀W₀'s edge, and 0.42 higher in HSE06 (20 and 14% of G₀W₀'s gap). DD-PBE0's and HISS's differed from the RPA's by 2 and 4% of it (root mean squares). No energy or level of this defect in an amorphous film was compared with a measurement, so those and their trends with composition are unchecked. We found no sound measured energy of a peroxide of In, Ga or Zn. In crystals, the enthalpies of making Li₂O₂, SrO₂ and BaO₂ from their metals' oxides and O₂ were compared with measured ones, at 298 K and with r²SCAN's harmonic modes. HSE06's were too high by 0.29 eV for each added O (a root mean square; 49% of their size), which misses our bar of 0.2 eV, DD-PBE0's by 49%, HISS's by 41% and r²SCAN's by 27%. HSE06's changes between metals were off by 17% of the measured changes, within our bar of 50%. In crystalline β-Ga₂O₃ a spin resonance is put down to a hole that traps itself on one O, though that is disputed. r²SCAN's search found none there, which is a miss. HSE06's direct relaxation was added after that, and so doesn't count, but traps one, with its level 0.14 eV (3% of the gap) over the valence edge. HSE06's gap of amorphous InGaZnO₄ is 21% under measured ones, and DD-PBE0's and HISS's are 8 to 9% over."], "members": [{"member": "cell 1, site 96", "r²SCAN": -0.64, "HSE06": 0.35, "DD-PBE0": 0.86, "HSE06, relaxed": 0.38}, {"member": "cell 2, site 121", "r²SCAN": 0.05, "HSE06": 1.04, "DD-PBE0": 1.57, "HSE06, relaxed": 1.07}, {"member": "cell 3, site 111", "r²SCAN": -0.21, "HSE06": 0.77, "DD-PBE0": 1.28, "HSE06, relaxed": 0.8}, {"member": "cell 4, site 81", "r²SCAN": -0.29, "HSE06": 0.64, "DD-PBE0": 1.14, "HSE06, relaxed": 0.67}, {"member": "cell 5, site 122", "note": "Its defect led to a lower form of the cell.", "r²SCAN": -0.3, "HSE06": 0.66, "DD-PBE0": 1.18, "HSE06, relaxed": 0.68}, {"member": "cell 6, site 88", "note": "Its defect led to a lower form of the cell.", "r²SCAN": -0.25, "HSE06": 0.67, "DD-PBE0": 1.18, "HSE06, relaxed": 0.71}], "agreement": {"margin": 0.05, "all methods": {"on_each_member's_sign": {"agree": 0, "disagree": 5, "too_close_to_tell": 1}, "on_each_pair's_order": {"agree": 10, "disagree": 0, "too_close_to_tell": 5}}, "HSE06 against r²SCAN": {"on_each_member's_sign": {"agree": 0, "disagree": 5, "too_close_to_tell": 1}, "on_each_pair's_order": {"agree": 11, "disagree": 0, "too_close_to_tell": 4}, "mean_difference": 0.962, "mean_absolute_difference_as_percent_of_the_mean_size": 331.6, "mean_absolute_difference_in_changes_between_members_as_percent_of_their_mean_size": 14.6}, "DD-PBE0 against r²SCAN": {"on_each_member's_sign": {"agree": 0, "disagree": 5, "too_close_to_tell": 1}, "on_each_pair's_order": {"agree": 11, "disagree": 0, "too_close_to_tell": 4}, "mean_difference": 1.47, "mean_absolute_difference_as_percent_of_the_mean_size": 508.6, "mean_absolute_difference_in_changes_between_members_as_percent_of_their_mean_size": 17.8}, "HSE06, relaxed against r²SCAN": {"on_each_member's_sign": {"agree": 0, "disagree": 5, "too_close_to_tell": 1}, "on_each_pair's_order": {"agree": 11, "disagree": 0, "too_close_to_tell": 4}, "mean_difference": 0.992, "mean_absolute_difference_as_percent_of_the_mean_size": 342.0, "mean_absolute_difference_in_changes_between_members_as_percent_of_their_mean_size": 13.6}}}, {"quantity": "the level (+2/+1) over the valence edge, in eV", "methods_and_checks": ["Plane-wave PAW DFT in our DFT code, in periodic amorphous cells of about 72 metal atoms that a learned potential quenched and r²SCAN relaxed. r²SCAN found the structures, and the hybrids are single points there. DD-PBE0 has 1/ε∞ of exact exchange, and HISS is a double range-separated hybrid. Each site is an O that was chosen for having the largest share of its cell's highest filled level in r²SCAN. \"HSE06, relaxed\" is no single point, but has each structure converged again in HSE06. At each charge DFT relaxed starting structures about the site. Where a first round of those gave a form of the wanted sort, with an even number of electrons, a learned potential proposed more. The lowest form of that sort was taken, which needn't be the lowest in the cell. Where hops were searched, it then settled, step by step, into any lower minimum that it reaches with its charge kept, either over less than 0.2 eV or, if that minimum is no hop away, by a way no higher than its lowest hop. The film wasn't annealed about it. No atom comes or goes, and charge 0 is the perfect film. At +2 two O are bonded, as a peroxide. The first starts lay within about 3.5 Å of the chosen O, and were followed wherever they relaxed to. At +1 one hole is trapped, within 4.2 Å of the chosen O, and may lie on other atoms. A single hole counts as trapped if two atoms have at least 0.45 of its spin in r²SCAN, by Hirshfeld's moments. r²SCAN tends to spread a hole, and to distort the film too little about it. It may find none where a hybrid would, and the hybrids' single points may bind one too weakly. That, or a missed form, would make the correlation energy U too low. So a hole was also relaxed in HSE06 directly, with the metals pushed back from one O near the defect, and the spin set there. It began from r²SCAN's lowest minimum, or from the form with no hole, and r²SCAN's starts may include its result. In \"HSE06, relaxed\", levels and comparisons between sites take the lower of the two forms, unless that hole went over 4.2 Å away. Where it's over 0.1 eV the lower, those comparisons leave out the other methods' values that involve this charge, as a film's means always do. They leave out those values in every method where HSE06's hole didn't stay at the defect, and r²SCAN's lies over 0.2 eV above one that spread or went elsewhere. A formation energy has the Fermi level at the same method's conduction edge and has Kumagai and Oba's correction for a charge's images. A level (q/q′) is the Fermi level at which those charges' lowest forms tie. Unless they say otherwise, levels are counted from the same method's conduction edge in the perfect cell, with its atoms at rest, so a positive one is in the band. The valence edge is that cell's highest filled level, and a level under it means that the holes would rather be in the band. Two charges' forms may lie at different places, and what is calculated from both then includes the energy of that move. A site that has no such form, as one that traps nothing, has no value. At 30 sites of ten such defects in three compositions, r²SCAN's search was repeated with up to twice the starts and other random shakes. Of their 55 forms, 51 kept their energy within 0.05 eV. The other four differed by 0.3 to 0.5 eV (20 to 35% of r²SCAN's mean gap), two each way, so a search can miss a lower form. In cells four times as large, relaxed again in r²SCAN at the lower cutoff and with no new search, 55 formation energies moved by 0.13 eV, and 39 levels by 0.12 (root mean squares; both about 9% of that gap). Those of charged added O, of two holes and of two trapped electrons moved by up to 0.5. One lone hole spread further there. At the same structures, 16 r²SCAN levels differed in VASP by 0.04 eV, and 47 formation energies by 0.08 (root mean squares; 3 and 6% of that gap). From each method's conduction edge, 27 two-electron levels of added O, and of N, F or Cl in an O's place, lay on average 0.60 eV higher in r²SCAN than in the RPA with G₀W₀'s edge, and 0.42 higher in HSE06 (20 and 14% of G₀W₀'s gap). DD-PBE0's and HISS's differed from the RPA's by 2 and 4% of it (root mean squares). No energy or level of this defect in an amorphous film was compared with a measurement, so those and their trends with composition are unchecked. We found no sound measured energy of a peroxide of In, Ga or Zn. In crystals, the enthalpies of making Li₂O₂, SrO₂ and BaO₂ from their metals' oxides and O₂ were compared with measured ones, at 298 K and with r²SCAN's harmonic modes. HSE06's were too high by 0.29 eV for each added O (a root mean square; 49% of their size), which misses our bar of 0.2 eV, DD-PBE0's by 49%, HISS's by 41% and r²SCAN's by 27%. HSE06's changes between metals were off by 17% of the measured changes, within our bar of 50%. In crystalline β-Ga₂O₃ a spin resonance is put down to a hole that traps itself on one O, though that is disputed. r²SCAN's search found none there, which is a miss. HSE06's direct relaxation was added after that, and so doesn't count, but traps one, with its level 0.14 eV (3% of the gap) over the valence edge. HSE06's gap of amorphous InGaZnO₄ is 21% under measured ones, and DD-PBE0's and HISS's are 8 to 9% over."], "members": [{"member": "cell 1, site 96", "note": "Its charges' forms lie 4.9 Å apart.", "HSE06, relaxed": 0.55}, {"member": "cell 2, site 121", "r²SCAN": 0.28, "HSE06": 1.72, "DD-PBE0": 2.27, "HSE06, relaxed": 1.61}, {"member": "cell 3, site 111", "HSE06, relaxed": 1.21}, {"member": "cell 4, site 81", "r²SCAN": -0.15, "HSE06": 1.04, "DD-PBE0": 1.55, "HSE06, relaxed": 1.0}, {"member": "cell 5, site 122", "note": "Its defect led to a lower form of the cell. Its charges' forms lie 2.6 Å apart.", "HSE06, relaxed": 0.99}, {"member": "cell 6, site 88", "note": "Its defect led to a lower form of the cell. Its charges' forms lie 6.9 Å apart.", "HSE06, relaxed": 0.79}], "agreement": {"margin": 0.05, "all methods": {"on_each_member's_sign": {"agree": 1, "disagree": 1}, "on_each_pair's_order": {"agree": 1, "disagree": 0}}, "r²SCAN against HSE06, relaxed": {"on_each_member's_sign": {"agree": 1, "disagree": 1}, "on_each_pair's_order": {"agree": 1, "disagree": 0}, "mean_difference": -1.24, "mean_absolute_difference_as_percent_of_the_mean_size": 95.0, "mean_absolute_difference_in_changes_between_members_as_percent_of_their_mean_size": 29.5}, "HSE06 against HSE06, relaxed": {"on_each_member's_sign": {"agree": 2, "disagree": 0}, "on_each_pair's_order": {"agree": 1, "disagree": 0}, "mean_difference": 0.075, "mean_absolute_difference_as_percent_of_the_mean_size": 5.7, "mean_absolute_difference_in_changes_between_members_as_percent_of_their_mean_size": 11.5}, "DD-PBE0 against HSE06, relaxed": {"on_each_member's_sign": {"agree": 2, "disagree": 0}, "on_each_pair's_order": {"agree": 1, "disagree": 0}, "mean_difference": 0.605, "mean_absolute_difference_as_percent_of_the_mean_size": 46.4, "mean_absolute_difference_in_changes_between_members_as_percent_of_their_mean_size": 18.0}}}, {"quantity": "the level (+1/0) over the valence edge, in eV", "methods_and_checks": ["Plane-wave PAW DFT in our DFT code, in periodic amorphous cells of about 72 metal atoms that a learned potential quenched and r²SCAN relaxed. r²SCAN found the structures, and the hybrids are single points there. DD-PBE0 has 1/ε∞ of exact exchange, and HISS is a double range-separated hybrid. Each site is an O that was chosen for having the largest share of its cell's highest filled level in r²SCAN. \"HSE06, relaxed\" is no single point, but has each structure converged again in HSE06. At each charge DFT relaxed starting structures about the site. Where a first round of those gave a form of the wanted sort, with an even number of electrons, a learned potential proposed more. The lowest form of that sort was taken, which needn't be the lowest in the cell. Where hops were searched, it then settled, step by step, into any lower minimum that it reaches with its charge kept, either over less than 0.2 eV or, if that minimum is no hop away, by a way no higher than its lowest hop. The film wasn't annealed about it. No atom comes or goes, and charge 0 is the perfect film. At +2 two O are bonded, as a peroxide. The first starts lay within about 3.5 Å of the chosen O, and were followed wherever they relaxed to. At +1 one hole is trapped, within 4.2 Å of the chosen O, and may lie on other atoms. A single hole counts as trapped if two atoms have at least 0.45 of its spin in r²SCAN, by Hirshfeld's moments. r²SCAN tends to spread a hole, and to distort the film too little about it. It may find none where a hybrid would, and the hybrids' single points may bind one too weakly. That, or a missed form, would make the correlation energy U too low. So a hole was also relaxed in HSE06 directly, with the metals pushed back from one O near the defect, and the spin set there. It began from r²SCAN's lowest minimum, or from the form with no hole, and r²SCAN's starts may include its result. In \"HSE06, relaxed\", levels and comparisons between sites take the lower of the two forms, unless that hole went over 4.2 Å away. Where it's over 0.1 eV the lower, those comparisons leave out the other methods' values that involve this charge, as a film's means always do. They leave out those values in every method where HSE06's hole didn't stay at the defect, and r²SCAN's lies over 0.2 eV above one that spread or went elsewhere. A formation energy has the Fermi level at the same method's conduction edge and has Kumagai and Oba's correction for a charge's images. A level (q/q′) is the Fermi level at which those charges' lowest forms tie. Unless they say otherwise, levels are counted from the same method's conduction edge in the perfect cell, with its atoms at rest, so a positive one is in the band. The valence edge is that cell's highest filled level, and a level under it means that the holes would rather be in the band. Two charges' forms may lie at different places, and what is calculated from both then includes the energy of that move. A site that has no such form, as one that traps nothing, has no value. At 30 sites of ten such defects in three compositions, r²SCAN's search was repeated with up to twice the starts and other random shakes. Of their 55 forms, 51 kept their energy within 0.05 eV. The other four differed by 0.3 to 0.5 eV (20 to 35% of r²SCAN's mean gap), two each way, so a search can miss a lower form. In cells four times as large, relaxed again in r²SCAN at the lower cutoff and with no new search, 55 formation energies moved by 0.13 eV, and 39 levels by 0.12 (root mean squares; both about 9% of that gap). Those of charged added O, of two holes and of two trapped electrons moved by up to 0.5. One lone hole spread further there. At the same structures, 16 r²SCAN levels differed in VASP by 0.04 eV, and 47 formation energies by 0.08 (root mean squares; 3 and 6% of that gap). From each method's conduction edge, 27 two-electron levels of added O, and of N, F or Cl in an O's place, lay on average 0.60 eV higher in r²SCAN than in the RPA with G₀W₀'s edge, and 0.42 higher in HSE06 (20 and 14% of G₀W₀'s gap). DD-PBE0's and HISS's differed from the RPA's by 2 and 4% of it (root mean squares). No energy or level of this defect in an amorphous film was compared with a measurement, so those and their trends with composition are unchecked. We found no sound measured energy of a peroxide of In, Ga or Zn. In crystals, the enthalpies of making Li₂O₂, SrO₂ and BaO₂ from their metals' oxides and O₂ were compared with measured ones, at 298 K and with r²SCAN's harmonic modes. HSE06's were too high by 0.29 eV for each added O (a root mean square; 49% of their size), which misses our bar of 0.2 eV, DD-PBE0's by 49%, HISS's by 41% and r²SCAN's by 27%. HSE06's changes between metals were off by 17% of the measured changes, within our bar of 50%. In crystalline β-Ga₂O₃ a spin resonance is put down to a hole that traps itself on one O, though that is disputed. r²SCAN's search found none there, which is a miss. HSE06's direct relaxation was added after that, and so doesn't count, but traps one, with its level 0.14 eV (3% of the gap) over the valence edge. HSE06's gap of amorphous InGaZnO₄ is 21% under measured ones, and DD-PBE0's and HISS's are 8 to 9% over."], "members": [{"member": "cell 1, site 96", "HSE06, relaxed": 0.22}, {"member": "cell 2, site 121", "r²SCAN": -0.18, "HSE06": 0.37, "DD-PBE0": 0.87, "HSE06, relaxed": 0.52}, {"member": "cell 3, site 111", "HSE06, relaxed": 0.4}, {"member": "cell 4, site 81", "r²SCAN": -0.42, "HSE06": 0.24, "DD-PBE0": 0.74, "HSE06, relaxed": 0.34}, {"member": "cell 5, site 122", "note": "Its defect led to a lower form of the cell.", "HSE06, relaxed": 0.37}, {"member": "cell 6, site 88", "note": "Its defect led to a lower form of the cell.", "HSE06, relaxed": 0.64}], "agreement": {"margin": 0.05, "all methods": {"on_each_member's_sign": {"agree": 0, "disagree": 2}, "on_each_pair's_order": {"agree": 1, "disagree": 0}}, "r²SCAN against HSE06, relaxed": {"on_each_member's_sign": {"agree": 0, "disagree": 2}, "on_each_pair's_order": {"agree": 1, "disagree": 0}, "mean_difference": -0.73, "mean_absolute_difference_as_percent_of_the_mean_size": 169.8, "mean_absolute_difference_in_changes_between_members_as_percent_of_their_mean_size": 33.3}, "HSE06 against HSE06, relaxed": {"on_each_member's_sign": {"agree": 2, "disagree": 0}, "on_each_pair's_order": {"agree": 1, "disagree": 0}, "mean_difference": -0.125, "mean_absolute_difference_as_percent_of_the_mean_size": 29.1, "mean_absolute_difference_in_changes_between_members_as_percent_of_their_mean_size": 27.8}, "DD-PBE0 against HSE06, relaxed": {"on_each_member's_sign": {"agree": 2, "disagree": 0}, "on_each_pair's_order": {"agree": 1, "disagree": 0}, "mean_difference": 0.375, "mean_absolute_difference_as_percent_of_the_mean_size": 87.2, "mean_absolute_difference_in_changes_between_members_as_percent_of_their_mean_size": 27.8}}}, {"quantity": "the correlation energy U, which is the second electron's level less the first's, in eV"}, {"quantity": "the formation energy at charge +2, in eV", "methods_and_checks": ["Plane-wave PAW DFT in our DFT code, in periodic amorphous cells of about 72 metal atoms that a learned potential quenched and r²SCAN relaxed. r²SCAN found the structures, and the hybrids are single points there. DD-PBE0 has 1/ε∞ of exact exchange, and HISS is a double range-separated hybrid. Each site is an O that was chosen for having the largest share of its cell's highest filled level in r²SCAN. \"HSE06, relaxed\" is no single point, but has each structure converged again in HSE06. At each charge DFT relaxed starting structures about the site. Where a first round of those gave a form of the wanted sort, with an even number of electrons, a learned potential proposed more. The lowest form of that sort was taken, which needn't be the lowest in the cell. Where hops were searched, it then settled, step by step, into any lower minimum that it reaches with its charge kept, either over less than 0.2 eV or, if that minimum is no hop away, by a way no higher than its lowest hop. The film wasn't annealed about it. No atom comes or goes, and charge 0 is the perfect film. At +2 two O are bonded, as a peroxide. The first starts lay within about 3.5 Å of the chosen O, and were followed wherever they relaxed to. At +1 one hole is trapped, within 4.2 Å of the chosen O, and may lie on other atoms. A single hole counts as trapped if two atoms have at least 0.45 of its spin in r²SCAN, by Hirshfeld's moments. r²SCAN tends to spread a hole, and to distort the film too little about it. It may find none where a hybrid would, and the hybrids' single points may bind one too weakly. That, or a missed form, would make the correlation energy U too low. So a hole was also relaxed in HSE06 directly, with the metals pushed back from one O near the defect, and the spin set there. It began from r²SCAN's lowest minimum, or from the form with no hole, and r²SCAN's starts may include its result. In \"HSE06, relaxed\", levels and comparisons between sites take the lower of the two forms, unless that hole went over 4.2 Å away. Where it's over 0.1 eV the lower, those comparisons leave out the other methods' values that involve this charge, as a film's means always do. They leave out those values in every method where HSE06's hole didn't stay at the defect, and r²SCAN's lies over 0.2 eV above one that spread or went elsewhere. A formation energy has the Fermi level at the same method's conduction edge and has Kumagai and Oba's correction for a charge's images. A level (q/q′) is the Fermi level at which those charges' lowest forms tie. Unless they say otherwise, levels are counted from the same method's conduction edge in the perfect cell, with its atoms at rest, so a positive one is in the band. The valence edge is that cell's highest filled level, and a level under it means that the holes would rather be in the band. Two charges' forms may lie at different places, and what is calculated from both then includes the energy of that move. A site that has no such form, as one that traps nothing, has no value. At 30 sites of ten such defects in three compositions, r²SCAN's search was repeated with up to twice the starts and other random shakes. Of their 55 forms, 51 kept their energy within 0.05 eV. The other four differed by 0.3 to 0.5 eV (20 to 35% of r²SCAN's mean gap), two each way, so a search can miss a lower form. In cells four times as large, relaxed again in r²SCAN at the lower cutoff and with no new search, 55 formation energies moved by 0.13 eV, and 39 levels by 0.12 (root mean squares; both about 9% of that gap). Those of charged added O, of two holes and of two trapped electrons moved by up to 0.5. One lone hole spread further there. At the same structures, 16 r²SCAN levels differed in VASP by 0.04 eV, and 47 formation energies by 0.08 (root mean squares; 3 and 6% of that gap). From each method's conduction edge, 27 two-electron levels of added O, and of N, F or Cl in an O's place, lay on average 0.60 eV higher in r²SCAN than in the RPA with G₀W₀'s edge, and 0.42 higher in HSE06 (20 and 14% of G₀W₀'s gap). DD-PBE0's and HISS's differed from the RPA's by 2 and 4% of it (root mean squares). No energy or level of this defect in an amorphous film was compared with a measurement, so those and their trends with composition are unchecked. We found no sound measured energy of a peroxide of In, Ga or Zn. In crystals, the enthalpies of making Li₂O₂, SrO₂ and BaO₂ from their metals' oxides and O₂ were compared with measured ones, at 298 K and with r²SCAN's harmonic modes. HSE06's were too high by 0.29 eV for each added O (a root mean square; 49% of their size), which misses our bar of 0.2 eV, DD-PBE0's by 49%, HISS's by 41% and r²SCAN's by 27%. HSE06's changes between metals were off by 17% of the measured changes, within our bar of 50%. In crystalline β-Ga₂O₃ a spin resonance is put down to a hole that traps itself on one O, though that is disputed. r²SCAN's search found none there, which is a miss. HSE06's direct relaxation was added after that, and so doesn't count, but traps one, with its level 0.14 eV (3% of the gap) over the valence edge. HSE06's gap of amorphous InGaZnO₄ is 21% under measured ones, and DD-PBE0's and HISS's are 8 to 9% over."], "members": [{"member": "cell 1, site 96", "r²SCAN": 3.68, "HSE06": 4.06, "DD-PBE0": 4.85, "HSE06, relaxed": 4.09}, {"member": "cell 2, site 121", "r²SCAN": 2.42, "HSE06": 2.7, "DD-PBE0": 3.46, "HSE06, relaxed": 2.73}, {"member": "cell 3, site 111", "r²SCAN": 2.85, "HSE06": 3.23, "DD-PBE0": 4.02, "HSE06, relaxed": 3.27}, {"member": "cell 4, site 81", "r²SCAN": 3.07, "HSE06": 3.54, "DD-PBE0": 4.35, "HSE06, relaxed": 3.57}, {"member": "cell 5, site 122", "note": "Its defect led to a lower form of the cell.", "r²SCAN": 2.84, "HSE06": 3.23, "DD-PBE0": 4.01, "HSE06, relaxed": 3.26}, {"member": "cell 6, site 88", "note": "Its defect led to a lower form of the cell.", "r²SCAN": 3.21, "HSE06": 3.65, "DD-PBE0": 4.45, "HSE06, relaxed": 3.64}], "agreement": {"margin": 0.05, "all methods": {"on_each_member's_sign": {"agree": 6, "disagree": 0}, "on_each_pair's_order": {"agree": 14, "disagree": 0, "too_close_to_tell": 1}}, "HSE06 against r²SCAN": {"on_each_member's_sign": {"agree": 6, "disagree": 0}, "on_each_pair's_order": {"agree": 14, "disagree": 0, "too_close_to_tell": 1}, "mean_difference": 0.39, "mean_absolute_difference_as_percent_of_the_mean_size": 12.9, "mean_absolute_difference_in_changes_between_members_as_percent_of_their_mean_size": 14.9}, "DD-PBE0 against r²SCAN": {"on_each_member's_sign": {"agree": 6, "disagree": 0}, "on_each_pair's_order": {"agree": 14, "disagree": 0, "too_close_to_tell": 1}, "mean_difference": 1.18, "mean_absolute_difference_as_percent_of_the_mean_size": 39.1, "mean_absolute_difference_in_changes_between_members_as_percent_of_their_mean_size": 18.5}, "HSE06, relaxed against r²SCAN": {"on_each_member's_sign": {"agree": 6, "disagree": 0}, "on_each_pair's_order": {"agree": 14, "disagree": 0, "too_close_to_tell": 1}, "mean_difference": 0.415, "mean_absolute_difference_as_percent_of_the_mean_size": 13.8, "mean_absolute_difference_in_changes_between_members_as_percent_of_their_mean_size": 13.2}}}, {"quantity": "the formation energy at charge +1, in eV", "methods_and_checks": ["Plane-wave PAW DFT in our DFT code, in periodic amorphous cells of about 72 metal atoms that a learned potential quenched and r²SCAN relaxed. r²SCAN found the structures, and the hybrids are single points there. DD-PBE0 has 1/ε∞ of exact exchange, and HISS is a double range-separated hybrid. Each site is an O that was chosen for having the largest share of its cell's highest filled level in r²SCAN. \"HSE06, relaxed\" is no single point, but has each structure converged again in HSE06. At each charge DFT relaxed starting structures about the site. Where a first round of those gave a form of the wanted sort, with an even number of electrons, a learned potential proposed more. The lowest form of that sort was taken, which needn't be the lowest in the cell. Where hops were searched, it then settled, step by step, into any lower minimum that it reaches with its charge kept, either over less than 0.2 eV or, if that minimum is no hop away, by a way no higher than its lowest hop. The film wasn't annealed about it. No atom comes or goes, and charge 0 is the perfect film. At +2 two O are bonded, as a peroxide. The first starts lay within about 3.5 Å of the chosen O, and were followed wherever they relaxed to. At +1 one hole is trapped, within 4.2 Å of the chosen O, and may lie on other atoms. A single hole counts as trapped if two atoms have at least 0.45 of its spin in r²SCAN, by Hirshfeld's moments. r²SCAN tends to spread a hole, and to distort the film too little about it. It may find none where a hybrid would, and the hybrids' single points may bind one too weakly. That, or a missed form, would make the correlation energy U too low. So a hole was also relaxed in HSE06 directly, with the metals pushed back from one O near the defect, and the spin set there. It began from r²SCAN's lowest minimum, or from the form with no hole, and r²SCAN's starts may include its result. In \"HSE06, relaxed\", levels and comparisons between sites take the lower of the two forms, unless that hole went over 4.2 Å away. Where it's over 0.1 eV the lower, those comparisons leave out the other methods' values that involve this charge, as a film's means always do. They leave out those values in every method where HSE06's hole didn't stay at the defect, and r²SCAN's lies over 0.2 eV above one that spread or went elsewhere. A formation energy has the Fermi level at the same method's conduction edge and has Kumagai and Oba's correction for a charge's images. A level (q/q′) is the Fermi level at which those charges' lowest forms tie. Unless they say otherwise, levels are counted from the same method's conduction edge in the perfect cell, with its atoms at rest, so a positive one is in the band. The valence edge is that cell's highest filled level, and a level under it means that the holes would rather be in the band. Two charges' forms may lie at different places, and what is calculated from both then includes the energy of that move. A site that has no such form, as one that traps nothing, has no value. At 30 sites of ten such defects in three compositions, r²SCAN's search was repeated with up to twice the starts and other random shakes. Of their 55 forms, 51 kept their energy within 0.05 eV. The other four differed by 0.3 to 0.5 eV (20 to 35% of r²SCAN's mean gap), two each way, so a search can miss a lower form. In cells four times as large, relaxed again in r²SCAN at the lower cutoff and with no new search, 55 formation energies moved by 0.13 eV, and 39 levels by 0.12 (root mean squares; both about 9% of that gap). Those of charged added O, of two holes and of two trapped electrons moved by up to 0.5. One lone hole spread further there. At the same structures, 16 r²SCAN levels differed in VASP by 0.04 eV, and 47 formation energies by 0.08 (root mean squares; 3 and 6% of that gap). From each method's conduction edge, 27 two-electron levels of added O, and of N, F or Cl in an O's place, lay on average 0.60 eV higher in r²SCAN than in the RPA with G₀W₀'s edge, and 0.42 higher in HSE06 (20 and 14% of G₀W₀'s gap). DD-PBE0's and HISS's differed from the RPA's by 2 and 4% of it (root mean squares). No energy or level of this defect in an amorphous film was compared with a measurement, so those and their trends with composition are unchecked. We found no sound measured energy of a peroxide of In, Ga or Zn. In crystals, the enthalpies of making Li₂O₂, SrO₂ and BaO₂ from their metals' oxides and O₂ were compared with measured ones, at 298 K and with r²SCAN's harmonic modes. HSE06's were too high by 0.29 eV for each added O (a root mean square; 49% of their size), which misses our bar of 0.2 eV, DD-PBE0's by 49%, HISS's by 41% and r²SCAN's by 27%. HSE06's changes between metals were off by 17% of the measured changes, within our bar of 50%. In crystalline β-Ga₂O₃ a spin resonance is put down to a hole that traps itself on one O, though that is disputed. r²SCAN's search found none there, which is a miss. HSE06's direct relaxation was added after that, and so doesn't count, but traps one, with its level 0.14 eV (3% of the gap) over the valence edge. HSE06's gap of amorphous InGaZnO₄ is 21% under measured ones, and DD-PBE0's and HISS's are 8 to 9% over."], "members": [{"member": "cell 1, site 96", "HSE06, relaxed": 2.21}, {"member": "cell 2, site 121", "r²SCAN": 1.44, "HSE06": 2.02, "DD-PBE0": 2.43, "HSE06, relaxed": 1.91}, {"member": "cell 3, site 111", "HSE06, relaxed": 2.04}, {"member": "cell 4, site 81", "r²SCAN": 1.67, "HSE06": 2.17, "DD-PBE0": 2.58, "HSE06, relaxed": 2.11}, {"member": "cell 5, site 122", "note": "Its defect led to a lower form of the cell.", "HSE06, relaxed": 1.94}, {"member": "cell 6, site 88", "note": "Its defect led to a lower form of the cell.", "HSE06, relaxed": 1.9}], "agreement": {"margin": 0.05, "all methods": {"on_each_member's_sign": {"agree": 2, "disagree": 0}, "on_each_pair's_order": {"agree": 1, "disagree": 0}}, "r²SCAN against HSE06, relaxed": {"on_each_member's_sign": {"agree": 2, "disagree": 0}, "on_each_pair's_order": {"agree": 1, "disagree": 0}, "mean_difference": -0.455, "mean_absolute_difference_as_percent_of_the_mean_size": 22.6, "mean_absolute_difference_in_changes_between_members_as_percent_of_their_mean_size": 15.0}, "HSE06 against HSE06, relaxed": {"on_each_member's_sign": {"agree": 2, "disagree": 0}, "on_each_pair's_order": {"agree": 1, "disagree": 0}, "mean_difference": 0.085, "mean_absolute_difference_as_percent_of_the_mean_size": 4.2, "mean_absolute_difference_in_changes_between_members_as_percent_of_their_mean_size": 25.0}, "DD-PBE0 against HSE06, relaxed": {"on_each_member's_sign": {"agree": 2, "disagree": 0}, "on_each_pair's_order": {"agree": 1, "disagree": 0}, "mean_difference": 0.495, "mean_absolute_difference_as_percent_of_the_mean_size": 24.6, "mean_absolute_difference_in_changes_between_members_as_percent_of_their_mean_size": 25.0}}}]}